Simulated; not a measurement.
{"formula": "C9H12INO3", "space_group": "P2_1", "property": "orbital make-up of the electronic states", "method": {"name": "r²SCAN+rVV10, with Löwdin's projections of the states", "program": "our DFT code", "known_error": "In our tests on 61 crystals, our DFT code and VASP agreed within 0.05 eV on a centre and 1 point on a share nine times in ten, but another choice of orbitals often changes a share by 10 to 60% of itself, and typically moves a centre by 0.1 eV, or by 0.3 for an early metal's d and 0.7 for a metal's p."}, "notes": ["Our DFT code projects the states on free atoms' orbitals, made orthogonal by Löwdin's method, and our own script averages over energy, so counts and shares are approximate.", "A shell's centre is the mean energy of the middle 80% of its filled states, over all its element's atoms, and its marks are the means around their 10% and 90% points. Its count includes its share of the bonds, so a formally empty shell has one too.", "What a shell has below the lowest energy that is counted, as in the 2s bands of N, O and F, is left out, so its count can be short.", "Energies are from the valence-band top, and states are counted down to −12 eV. A shell may have gaps between its marks, so its centre is a mean and needn't be a level. Weight in a distant band can pull a mark far out, and the centre too.", "The shares of the highest filled and the lowest empty state are means over any states that are degenerate with them. Those within 0.3 eV can differ, since a flatter band nearby can outweigh that state.", "The rest of the states lies in shells that aren't named, such as most elements' outer s, or in no orbital, as between the atoms.", "These states are calculated without spin–orbit coupling, which would split I 5p.", "The remaining notes are on the crystal's structure and ground state.", "In a crystal of molecules, the gap in r²SCAN+rVV10 was typically 35 to 45% narrower than by G₀W₀ in our tests."], "structure": {"cell": {"a": 6.143, "b": 5.253, "c": 16.278, "beta": 96.08}, "sites": [["C", "2a", 0.0081, 0, 0.1163], ["C", "2a", 0.042, 0.299, 0.2303], ["C", "2a", 0.1242, 0.1891, 0.1621], ["C", "2a", 0.1587, 0.7135, 0.7475], ["C", "2a", 0.1578, 0.5146, 0.2774], ["C", "2a", 0.1922, 0.4206, 0.8606], ["C", "2a", 0.2085, 0.4631, 0.3706], ["C", "2a", 0.2767, 0.5245, 0.7921], ["C", "2a", 0.4252, 0.3209, 0.3897], ["H", "2a", 0.0739, 0.9178, 0.0631], ["H", "2a", 0.0526, 0.6836, 0.2705], ["H", "2a", 0.0794, 0.3461, 0.3925], ["H", "2a", 0.0515, 0.7757, 0.418], ["H", "2a", 0.2275, 0.7979, 0.6951], ["H", "2a", 0.2797, 0.2531, 0.1435], ["H", "2a", 0.2786, 0.6842, 0.4766], ["H", "2a", 0.287, 0.2071, 0.5616], ["H", "2a", 0.3096, 0.4724, 0.6003], ["H", "2a", 0.3005, 0.8469, 0.3902], ["H", "2a", 0.3086, 0.5633, 0.2507], ["H", "2a", 0.433, 0.4643, 0.7738], ["O", "2a", 0.2049, 0.3663, 0.5656], ["O", "2a", 0.4218, 0.9239, 0.5651], ["O", "2a", 0.4353, 0.1053, 0.3565], ["N", "2a", 0.2112, 0.7064, 0.4166], ["I", "2a", 0.371, 0.1385, 0.9307]], "relaxed_in": "r²SCAN+rVV10", "starting_structure": "a measured one from the Crystallography Open Database"}, "values": {"filled_shells": {"C 2p": {"electrons_per_atom": 2.7, "centre_eV": -4.8, "lower_mark_eV": -9.2, "upper_mark_eV": -1.1}, "H 1s": {"electrons_per_atom": 0.6, "centre_eV": -6.15, "lower_mark_eV": -9.6, "upper_mark_eV": -3.1}, "O 2p": {"electrons_per_atom": 4.8, "centre_eV": -3.59, "lower_mark_eV": -7.7, "upper_mark_eV": -1.1}, "N 2p": {"electrons_per_atom": 3.9, "centre_eV": -7.5, "lower_mark_eV": -9.3, "upper_mark_eV": -3.9}, "I 5p": {"electrons_per_atom": 4.9, "centre_eV": -1.43, "lower_mark_eV": -4.2, "upper_mark_eV": -0.1}}, "shares_within_0.3_eV_of_the_valence_band_top_percent": {"C 2p": 50, "I 5p": 44, "O 2p": 3, "H 1s": 2, "the rest": 2}, "shares_within_0.3_eV_of_the_conduction_band_bottom_percent": {"C 2p": 68, "I 5p": 12, "H 1s": 4, "O 2p": 1, "the rest": 15}, "shares_of_the_highest_filled_state_percent": {"C 2p": 48, "I 5p": 45, "O 2p": 4, "H 1s": 2, "the rest": 1}, "shares_of_the_lowest_empty_state_percent": {"C 2p": 56, "I 5p": 19, "H 1s": 6, "the rest": 20}}, "ground_state": {"method": "r²SCAN+rVV10", "program": "our DFT code", "energy_above_hull_meV_per_atom": 173, "magnetic_order": "none"}, "run_times": {"this_property": ["Our DFT code, r²SCAN+rVV10 single point with density of states (52 atoms, 60 k-points, 396-point k-mesh for the density of states): 3.1 min on 16 vCPUs (Intel Xeon)."]}}